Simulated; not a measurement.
{"formula": "C4H12Co2N2O8P2", "space_group": "P-1", "property": "magnetic ground state among collinear orders", "method": {"name": "r²SCAN+U+rVV10 (U = 2.3 eV on Co)", "program": "dft", "known_error": "On oxides and halides with a U in our tests, it told rightly whether a magnet has a net moment or is an antiferromagnet in 158 of 184, missed measured ordered moments by 0.3 μB on average, and gave an order to 10 of 11 that really have none. Its competing phases and elements may have used one too. Put on one zero, their energies agreed within 0.13 meV per atom in nine of ten, but about one magnetic run in fifty ended in another state."}, "notes": ["The moments are spins alone, and a site's is that within a sphere whose radius is about 0.4 of its atom's shortest bond.", "A label such as Co1 counts that element's sites, in the structure's order.", "In our tests on oxides, the gap in r²SCAN with a U missed measured ones by 0.5 eV on average, and was about as often too wide as too narrow."], "caution": "Some of these results are doubtful; see the notes after them.", "values": {"magnetic_order": "antiferromagnetic", "kind_of_order_is_decided_in_this_method": true, "net_moment_μB_per_formula_unit": 0.0, "site_moments_μB": {"Co1": [2.5, -2.5], "Co2": [2.5, -2.5], "O1": [0.03, -0.03], "O3": [0.03, -0.03], "O8": [0.04, -0.04]}, "list_of_orders": [{"order": "the ground state's order (spins opposed in all of the Co1–Co2 pairs at 3.33 Å, all of the Co1–Co1 pairs at 3.67 Å, all of the Co2–Co2 pairs at 3.77 Å and all of the Co1–Co1 pairs at 9.61 Å)", "energy_meV_per_magnetic_atom": -5.1}, {"order": "spins opposed in all of the Co1–Co2 pairs at 3.33 Å, all of the Co1–Co1 pairs at 3.67 Å, all of the Co2–Co2 pairs at 3.77 Å and none of the Co1–Co1 pairs at 9.61 Å", "energy_meV_per_magnetic_atom": -5.1}, {"order": "spins opposed in all of the Co1–Co2 pairs at 3.33 Å, all of the Co1–Co1 pairs at 3.67 Å, none of the Co2–Co2 pairs at 3.77 Å and none of the Co1–Co1 pairs at 9.61 Å", "energy_meV_per_magnetic_atom": -4.6}, {"order": "parallel spins", "energy_meV_per_magnetic_atom": 0}]}, "structure": {"cell": {"a": 5.07, "b": 10.638, "c": 10.676, "alpha": 67.27, "beta": 87.27, "gamma": 80.56}, "sites": [["N", "2i", 0.1521, 0.3774, 0.0907], ["N", "2i", 0.1455, 0.4102, 0.6215], ["H", "2i", -0.0084, 0.3352, 0.1523], ["H", "2i", -0.0099, 0.3752, 0.685], ["H", "2i", 0.087, 0.2899, 0.9507], ["H", "2i", 0.1407, 0.2539, 0.546], ["H", "2i", 0.1412, 0.5918, 0.6597], ["H", "2i", 0.2184, 0.4957, 0.2013], ["H", "2i", 0.2632, 0.432, 0.8866], ["H", "2i", 0.2923, 0.593, 0.5075], ["H", "2i", 0.3094, 0.391, 0.444], ["H", "2i", 0.3282, 0.3129, 0.1298], ["H", "2i", 0.3263, 0.5573, 0.0328], ["H", "2i", 0.3324, 0.3665, 0.6756], ["Co", "2i", 0.2104, 0.9885, 0.3599], ["Co", "2i", 0.2929, 0.9992, 0.8593], ["C", "2i", 0.0969, 0.3917, 0.9499], ["C", "2i", 0.1234, 0.5631, 0.5734], ["C", "2i", 0.1336, 0.3654, 0.5061], ["C", "2i", 0.1657, 0.5129, 0.0979], ["P", "2i", 0.2878, 0.816, 0.1673], ["P", "2i", 0.3307, 0.8291, 0.6763], ["O", "2i", 0.0187, 0.1549, 0.8419], ["O", "2i", 0.1595, 0.946, 0.7165], ["O", "2i", 0.2216, 0.8451, 0.5386], ["O", "2i", 0.3031, 0.6886, 0.7851], ["O", "2i", 0.374, 0.6666, 0.2638], ["O", "2i", 0.3887, 0.9157, 0.2254], ["O", "2i", 0.4114, 0.8452, 0.0265], ["O", "2i", 0.3754, 0.15, 0.3296]], "relaxed_in": "r²SCAN+U+rVV10 (U = 2.3 eV on Co)", "starting_structure": "a measured one from the Crystallography Open Database"}, "ground_state": {"method": "r²SCAN+U+rVV10", "program": "dft", "energy_above_hull_meV_per_atom": 81}, "notes_on_the_results": {"notes": ["By their coarse meshes of k-points, the list's energies can be several meV off.", "Spins are opposed in all of the Co1–Co2 pairs at 3.34 Å and in all at 3.50 Å. The spins form alternating (100) layers, 2.5 Å apart.", "This is the lowest state found from 35 collinear starts. The list's distances and energies, per Co, are from rougher runs with fewer k-points, on the structure relaxed from parallel spins. With the two compared states relaxed and with the full k-points, this state lies 5.3 meV per Co below parallel spins. The list leaves out further states, from −4.6 up.", "The electrons with a U may settle in several states, and this is the lowest that a search found in this cell."]}}